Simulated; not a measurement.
{"subject": "A step of wet etching: the Si–N bond of Si(OH)₃–NH₂, attacked in water by H₃O⁺ (hydrolysis), with no further water molecules", "context": "The cluster is a free molecule that stands for one site of silicon nitride, with no lattice to hold it. The etchant is met in acid baths. Clusters and etchants are crossed systematically, so this needn't be a workable etch, and one step's rate isn't a film's etch rate.", "cluster_smiles": "O[Si:1](O)(O)[NH2:2]", "etchant_smiles": "[OH3+:3]", "numbered_atoms": "1 is the centre, 2 leaves it, and 3 or an atom like it attacks. Protons on N, O, S and halogens are free to move, so the names are of the starting forms.", "total_charge": 1, "method": {"search": "A learned potential (OrbMol-v2), with a correction for the solvent that we fitted to DFT, searched at random for the complexes, intermediates and saddles, with protons passing directly or by way of the other molecules. It kept only paths on which the named etchant breaks the named bond, though a water may bind the centre too, and which leave the cluster's other bonds whole. So an attack by another of the molecules, on another bond or on a capping group may be faster. Most of that search ran on a quicker network that we taught to copy the potential, which then refined the lowest. All structures are closed shells, so no path by way of radicals, or of the solid's own electrons and holes, was searched.", "structures_and_vibrations": "B3LYP-D4 in PySCF, in a C-PCM continuum of water with SMD's radii (but at least 2 Å for metals), then converged the lowest candidates, followed each saddle downhill to both its ends by relaxations in short steps, and gave the vibrations, by differences of its forces. Its basis is def2-SVP on H to F, and def2-TZVP on heavier atoms without the main groups' f functions, with diffuse functions on N, chalcogens and halogens. Every structure, vibration and energy here is from DFT or beyond. ", "energies": "Final energies are single points by PySCF, in the def2-TZVPD basis with density fitting, in SMD's continuum of water at 25 °C, with SMD18's radii for Br and I and at least 2 Å for each metal. Elements past Kr have def2's scalar-relativistic core potentials, and there is no other relativity, no spin–orbit coupling and no counterpoise correction. The second continuum is C-PCM, with 1.2 times the van der Waals radii (1.32 Å for H, and at least 2.4 Å for metals) and no surface tensions. The values in a vacuum are on the same structures. There most ions with two or more negative charges don't bind their last electrons, which only the basis holds in. CCSD(T) is a composite estimate of its basis limit in a vacuum, with ωB97M-V's solvation energy added: Hartree–Fock in quadruple zeta, MP2's correlation extrapolated from triple and quadruple zeta (both by PySCF), and Psi4's DLPNO-CCSD(T) less its local MP2 in triple zeta, with its normal cut-offs, but for a tight one on pairs and looser ones on triples. The bases are jun-cc-pV(n+d)Z for H, B to F and Al to Cl, cc-pwCVnZ for the d block, and aug-cc-pwCVnZ less its highest diffuse shell for the heavier p block, with core potentials from Cu on. The d block's outer cores and the heavier p block's d shells are correlated, and other cores are frozen. On 14 small reactions of ours, the local approximation was 0.014 eV (0.6% of their mean size) from canonical CCSD(T) on average, and at most 0.04 eV (3%), and bound every complex a little too weakly.", "charges_and_bond_orders": "Charges, Wiberg's bond orders (both in intrinsic atomic orbitals) and frontier levels are ωB97M-V's in SMD. Atoms are numbered by their lines in that point's own structure, and angles are in degrees.", "free_energies": "A free energy adds to each method's energy the zero-point and thermal terms of a rigid rotor and harmonic oscillator, with Grimme's free-rotor entropy for soft modes, at 1 mol/L. Each state is the lowest arrangement that was found for it, with no symmetry number or entropy of conformers, so values are for one bond. Changes of conformer and of hydrogen bonds, the moves of protons away from an intermediate's centre or within the reactants' and products' complexes, and a metal's uptake of water are all taken to be fast.", "barriers_and_rates": "The barrier is the largest rise in free energy along the path, from the separate reactants, their complex, or any intermediate that is reached before that rise's top. B3LYP-D4, with estimated thermal terms, judges which minima off the path are so reached. But where such a minimum seemed deep enough to raise the barrier, and its way in lay within about 30 kJ/mol of that top, ωB97M-V at 25 °C settles it for all methods. Every method's barrier is along the path that is lowest by ωB97M-V, which needn't be its own lowest. Rates are Eyring's, with no tunnelling or recrossing. The continuum is that of pure water at 25 °C at every temperature, which is a rough stand-in for a hot or concentrated bath, and its own entropy is counted in the energy. Bringing molecules together costs a gas's entropy here, so a barrier from the separate reactants probably grows too fast with temperature, by roughly 15 kJ/mol in 100 K, and these rates give no reliable activation energy."}, "known_errors": "These calculations missed their check against measurements, in every method. On 31 measured rates of molecules in water, ωB97M-V's barriers are 13 kJ/mol (17%) off on average, which is over a hundredfold in rate. It orders 49 of 53 clearly different pairs of molecules' rates rightly, but its differences are about as far off as the measured ones are large. Against 19 etch rates of Si, Ge and their compounds, each taken as one site's barrier, it's 27 kJ/mol (30%) off, and orders only 16 of 21 clear pairs rightly, so it doesn't predict selectivities. Its 22 activation energies are 30 kJ/mol (51%) too low on average. No molecule tested an oxidation, fluoride's attack on Si, or any bond of Si or Ge but Si–O, and nothing tested HfO₂, ZrO₂, a low-k film or any III–V compound but AlN. For Si–N bonds, ωB97M-V's barriers are 38 kJ/mol (40%) too low on average against six etch rates of silicon nitride, and they wrongly make it faster than silica in dilute HF. The continuum alone hydrates a small ion too weakly, so with few waters the separate reactants lie too high, by tens of kJ/mol where there are none, and the levels above them are too low. The barrier can still be much higher, with so little water to carry a proton or hydrate the group that leaves. Water's own path also runs in such a bath, so a barrier above water's doesn't mean that this etchant slows the step. In our own tests, three new searches in place of the one, with an earlier and less thorough way of following them up, moved 102 barriers by 4 kJ/mol (6%) on average, 13 of them by over 10, and by at most 26. Converging and vibrating the structures again in a triple-zeta basis on every atom moved 21 smaller cases' barriers by 1.2 kJ/mol (1.4%) on average, and by at most 4. The forces leave out the grid's response. Adding it, on a finer grid, moved 34 structures' free energies by 0.3 kJ/mol on average (0.4% of a typical barrier), and by at most 3.", "separate_reactants": {"about": "The zero of every level is the cluster alone at 1 mol/L, and the etchant together with its waters at 1 mol/L, each in the continuum.", "cluster": {"centre": "Si2", "centre's_charge": 1.91, "centre's_neighbours": [{"atoms": "Si2–N1", "group": "NH₂, which leaves", "length_ang": 1.694, "bond_order": 0.83, "charge": -1.07, "hydrogen_bonds_accepted": 0}, {"atoms": "Si2–O3", "group": "OH", "length_ang": 1.649, "bond_order": 0.73, "charge": -0.92, "hydrogen_bonds_accepted": 0, "angle_from_the_leaving_atom": 118}, {"atoms": "Si2–O4", "group": "OH", "length_ang": 1.646, "bond_order": 0.74, "charge": -0.92, "hydrogen_bonds_accepted": 0, "angle_from_the_leaving_atom": 104}, {"atoms": "Si2–O5", "group": "OH", "length_ang": 1.644, "bond_order": 0.73, "charge": -0.92, "hydrogen_bonds_accepted": 0, "angle_from_the_leaving_atom": 111}], "highest_filled_eV": -10.012, "lowest_empty_eV": 0.642}, "etchant_with_its_waters": {"molecules": "H₃O⁺", "highest_filled_eV": -15.674}}, "mechanism": "associative: the centre takes a new group, and the bond breaks afterwards", "lowest_path_found": [{"point": "the reactants' complex", "molecules": "SiH₆NO₃⁺ + H₂O", "free_energy_at_25_C_kJ_per_mol": {"ωB97M-V": -65.3, "PBE0-D3(BJ)": -73.8, "r²SCAN-D4": -72.5, "LC-ωPBE-D3(BJ)": -70.2, "CCSD(T)": -65.9, "ωB97M-V in C-PCM": -91.4}, "energy_without_thermal_terms_by_ωB97M-V_kJ_per_mol": -106.0, "centre": "Si2", "centre's_charge": 1.97, "centre's_neighbours": [{"atoms": "Si2–N5", "group": "NH₃, which leaves", "length_ang": 1.835, "bond_order": 0.53, "charge": -0.8, "hydrogen_bonds_accepted": 0}, {"atoms": "Si2–O1", "group": "OH", "length_ang": 1.615, "bond_order": 0.8, "charge": -0.9, "hydrogen_bonds_accepted": 0, "angle_from_the_leaving_atom": 99}, {"atoms": "Si2–O3", "group": "OH", "length_ang": 1.616, "bond_order": 0.79, "charge": -0.9, "hydrogen_bonds_accepted": 0, "angle_from_the_leaving_atom": 106}, {"atoms": "Si2–O4", "group": "OH", "length_ang": 1.599, "bond_order": 0.84, "charge": -0.93, "hydrogen_bonds_accepted": 0, "angle_from_the_leaving_atom": 107}], "imaginary_modes_counted_as_real_per_cm": ["36i"]}, {"point": "saddle 1", "what": "Between the two ends of its descents, Si2–O6 forms.", "unstable_mode_per_cm": "131i", "that_mode_mostly_changes": ["Si2–O6"], "free_energy_at_25_C_kJ_per_mol": {"ωB97M-V": -62.7, "PBE0-D3(BJ)": -64.9, "r²SCAN-D4": -66.3, "LC-ωPBE-D3(BJ)": -64.1, "CCSD(T)": -61.4, "ωB97M-V in C-PCM": -89.1}, "energy_without_thermal_terms_by_ωB97M-V_kJ_per_mol": -103.7, "centre": "Si2", "centre's_charge": 1.94, "centre's_neighbours": [{"atoms": "Si2–N5", "group": "NH₃, which leaves", "length_ang": 1.84, "bond_order": 0.53, "charge": -0.79, "hydrogen_bonds_accepted": 0}, {"atoms": "Si2–O1", "group": "OH", "length_ang": 1.62, "bond_order": 0.78, "charge": -0.9, "hydrogen_bonds_accepted": 0, "angle_from_the_leaving_atom": 103}, {"atoms": "Si2–O3", "group": "OH", "length_ang": 1.621, "bond_order": 0.79, "charge": -0.9, "hydrogen_bonds_accepted": 0, "angle_from_the_leaving_atom": 98}, {"atoms": "Si2–O4", "group": "OH", "length_ang": 1.619, "bond_order": 0.79, "charge": -0.9, "hydrogen_bonds_accepted": 0, "angle_from_the_leaving_atom": 98}, {"atoms": "Si2–O6", "group": "OH₂", "length_ang": 2.631, "bond_order": 0.11, "charge": -0.76, "hydrogen_bonds_accepted": 0, "angle_from_the_leaving_atom": 174}]}, {"point": "intermediate 1", "what": "an adduct", "molecules": "SiH₈NO₄⁺", "free_energy_at_25_C_kJ_per_mol": {"ωB97M-V": -64.2, "PBE0-D3(BJ)": -66.0, "r²SCAN-D4": -68.0, "LC-ωPBE-D3(BJ)": -66.6, "CCSD(T)": -63.4, "ωB97M-V in C-PCM": -84.6}, "energy_without_thermal_terms_by_ωB97M-V_kJ_per_mol": -118.0, "centre": "Si2", "centre's_charge": 1.9, "centre's_neighbours": [{"atoms": "Si2–N5", "group": "NH₃, which leaves", "length_ang": 1.881, "bond_order": 0.49, "charge": -0.77, "hydrogen_bonds_accepted": 0}, {"atoms": "Si2–O1", "group": "OH", "length_ang": 1.638, "bond_order": 0.75, "charge": -0.91, "hydrogen_bonds_accepted": 0, "angle_from_the_leaving_atom": 92}, {"atoms": "Si2–O3", "group": "OH", "length_ang": 1.641, "bond_order": 0.75, "charge": -0.91, "hydrogen_bonds_accepted": 0, "angle_from_the_leaving_atom": 92}, {"atoms": "Si2–O4", "group": "OH", "length_ang": 1.638, "bond_order": 0.75, "charge": -0.91, "hydrogen_bonds_accepted": 0, "angle_from_the_leaving_atom": 92}, {"atoms": "Si2–O6", "group": "OH₂", "length_ang": 2.089, "bond_order": 0.3, "charge": -0.69, "hydrogen_bonds_accepted": 0, "angle_from_the_leaving_atom": 179}]}, {"point": "saddle 2", "what": "Between the two ends of its descents, Si2–N5 breaks and H7 moves from O1 to N5.", "unstable_mode_per_cm": "193i", "that_mode_mostly_changes": ["N5–H7", "Si2–N5"], "free_energy_at_25_C_kJ_per_mol": {"ωB97M-V": 4.0, "PBE0-D3(BJ)": 3.7, "r²SCAN-D4": 0.7, "LC-ωPBE-D3(BJ)": 6.7, "CCSD(T)": 7.6, "ωB97M-V in C-PCM": -17.3}, "energy_without_thermal_terms_by_ωB97M-V_kJ_per_mol": -32.9, "centre": "Si2", "centre's_charge": 1.98, "centre's_neighbours": [{"atoms": "Si2–N5", "group": "NH₃, which leaves", "length_ang": 2.931, "bond_order": 0.07, "charge": -0.86, "hydrogen_bonds_accepted": 1}, {"atoms": "Si2–O1", "group": "OH", "length_ang": 1.613, "bond_order": 0.8, "charge": -0.91, "hydrogen_bonds_accepted": 0, "angle_from_the_leaving_atom": 70}, {"atoms": "Si2–O3", "group": "OH", "length_ang": 1.608, "bond_order": 0.8, "charge": -0.9, "hydrogen_bonds_accepted": 0, "angle_from_the_leaving_atom": 85}, {"atoms": "Si2–O4", "group": "OH", "length_ang": 1.612, "bond_order": 0.8, "charge": -0.9, "hydrogen_bonds_accepted": 0, "angle_from_the_leaving_atom": 86}, {"atoms": "Si2–O6", "group": "OH₂", "length_ang": 1.767, "bond_order": 0.48, "charge": -0.66, "hydrogen_bonds_accepted": 0, "angle_from_the_leaving_atom": 165}], "other_changing_bonds": [{"atoms": "N5–H7", "length_ang": 2.056, "bond_order": 0.05}]}, {"point": "the products' complex", "molecules": "SiH₄O₄ + NH₄⁺", "free_energy_at_25_C_kJ_per_mol": {"ωB97M-V": -133.8, "PBE0-D3(BJ)": -139.2, "r²SCAN-D4": -141.6, "LC-ωPBE-D3(BJ)": -137.1, "CCSD(T)": -135.3, "ωB97M-V in C-PCM": -163.8}, "energy_without_thermal_terms_by_ωB97M-V_kJ_per_mol": -173.3, "centre": "Si2", "centre's_charge": 1.97, "centre's_neighbours": [{"atoms": "Si2–N5", "group": "NH₄, which leaves", "length_ang": 3.954, "bond_order": 0, "charge": -0.6, "hydrogen_bonds_accepted": 0}, {"atoms": "Si2–O1", "group": "OH", "length_ang": 1.631, "bond_order": 0.76, "charge": -0.91, "hydrogen_bonds_accepted": 0}, {"atoms": "Si2–O3", "group": "OH", "length_ang": 1.643, "bond_order": 0.71, "charge": -0.89, "hydrogen_bonds_accepted": 1}, {"atoms": "Si2–O4", "group": "OH", "length_ang": 1.631, "bond_order": 0.76, "charge": -0.91, "hydrogen_bonds_accepted": 0}, {"atoms": "Si2–O6", "group": "OH", "length_ang": 1.633, "bond_order": 0.76, "charge": -0.92, "hydrogen_bonds_accepted": 0}]}], "barrier": {"at_25_C_kJ_per_mol": {"ωB97M-V": 69.3, "PBE0-D3(BJ)": 77.5, "r²SCAN-D4": 73.2, "LC-ωPBE-D3(BJ)": 76.9, "CCSD(T)": 73.4, "ωB97M-V in C-PCM": 74.1}, "range_over_the_methods_kJ_per_mol": 8.2, "that_range_as_percent_of_ωB97M-V's_barrier": 12, "by_ωB97M-V_it_runs": "from the reactants' complex to saddle 2", "its_parts_by_ωB97M-V_kJ_per_mol": {"energy_in_a_vacuum": 58.4, "the_continuum": 14.6, "zero_point_energy": -5.3, "thermal_enthalpy": -0.4, "minus_T_times_entropy": 2.0}, "the_same_rise_by_the_structures'_B3LYP-D4_kJ_per_mol": 83.0}, "rates": [{"celsius": 25, "barrier_by_ωB97M-V_kJ_per_mol": 69.3, "log10_of_the_rate_per_second_with_1_mol_per_L_of_etchant": {"ωB97M-V": 0.6, "PBE0-D3(BJ)": -0.8, "r²SCAN-D4": 0.0, "LC-ωPBE-D3(BJ)": -0.7, "CCSD(T)": -0.1, "ωB97M-V in C-PCM": -0.2}, "log10_of_the_dilute_rate_constant_from_the_separate_reactants_by_ωB97M-V_L_per_mol_s": "so high that the reactants' meeting would limit it"}, {"celsius": 80, "barrier_by_ωB97M-V_kJ_per_mol": 69.5, "log10_of_the_rate_per_second_with_1_mol_per_L_of_etchant": {"ωB97M-V": 2.6, "PBE0-D3(BJ)": 1.4, "r²SCAN-D4": 2.0, "LC-ωPBE-D3(BJ)": 1.5, "CCSD(T)": 2.0, "ωB97M-V in C-PCM": 1.9}}, {"celsius": 160, "barrier_by_ωB97M-V_kJ_per_mol": 69.8, "log10_of_the_rate_per_second_with_1_mol_per_L_of_etchant": {"ωB97M-V": 4.5, "PBE0-D3(BJ)": 3.6, "r²SCAN-D4": 4.1, "LC-ωPBE-D3(BJ)": 3.6, "CCSD(T)": 4.0, "ωB97M-V in C-PCM": 4.0}}], "net_reaction": {"about": "That bond's reaction with the neutral reagent, between separate molecules in the continuum with no explicit water, each at 1 mol/L but for water, which is pure. Against eight measured equilibria, ωB97M-V's net reactions are 28 kJ/mol (109%) too favourable for the four in which HF replaces a borate's OH, and 6 (47%) off on average for the rest.", "smiles": "N[Si](O)(O)O + O >> N + O[Si](O)(O)O", "free_energy_at_25_C_kJ_per_mol": {"ωB97M-V": -44.4, "PBE0-D3(BJ)": -42.2, "r²SCAN-D4": -47.3, "LC-ωPBE-D3(BJ)": -41.1, "CCSD(T)": -44.9, "ωB97M-V in C-PCM": -50.0}, "energy_without_thermal_terms_by_ωB97M-V_kJ_per_mol": -36.4}, "starts_in_the_search": 9701, "series": ["Si–NH₂, with NH₂ or OH on the centre, in which what changes is the number of OH groups on the centre", "Si(OH)₃ bound to N, in which what changes is the group that leaves", "M(OH)₃–NH₂, in which what changes is the element M", "Si(OH)₃–NH₂ with each etchant"], "structures_ang": {"the separate cluster": ["N -0.417 1.092 0.897", "Si 0.075 -0.104 -0.197", "O 1.586 -0.743 -0.027", "O -1.065 -1.280 -0.042", "O 0.206 0.508 -1.717", "H -0.840 0.843 1.788", "H 0.068 1.985 0.951", "H 1.810 -1.150 0.822", "H -0.874 -2.156 -0.409", "H -0.549 1.004 -2.066"], "the reactants' complex": ["O -1.575 0.813 0.702", "Si -0.002 0.470 0.834", "O 0.614 1.038 2.215", "O 0.952 0.764 -0.414", "N -0.109 -1.351 1.029", "O 0.329 0.262 -2.905", "H -1.894 1.723 0.600", "H 1.571 1.135 2.341", "H 0.817 -1.786 1.157", "H -0.676 -1.630 1.843", "H -0.533 -1.813 0.210", "H 0.402 -0.681 -3.126", "H -0.589 0.495 -3.119", "H 0.692 0.561 -1.366"], "saddle 1": ["O -1.594 0.071 -0.291", "Si -0.010 -0.247 -0.181", "O 1.019 0.899 -0.686", "O 0.381 -1.223 1.051", "N 0.266 -1.451 -1.545", "O -0.178 1.378 1.882", "H -1.910 0.948 -0.558", "H 1.107 1.708 -0.159", "H 0.278 -0.863 1.946", "H -0.341 -2.279 -1.469", "H 1.233 -1.804 -1.572", "H 0.082 -1.040 -2.471", "H 0.579 1.893 2.204", "H -0.913 2.010 1.849"], "intermediate 1": ["O 1.052 1.264 -0.152", "Si -0.067 0.080 0.013", "O -0.544 -0.777 -1.302", "O -0.580 -0.372 1.503", "N -1.493 1.289 -0.193", "O 1.526 -1.246 0.275", "H 1.988 1.081 0.017", "H -0.030 -1.550 -1.575", "H -0.027 -0.939 2.059", "H -1.465 1.774 -1.099", "H -2.407 0.825 -0.140", "H -1.493 2.019 0.529", "H 1.320 -2.178 0.473", "H 2.220 -1.269 -0.407"], "saddle 2": ["O -0.779 0.989 0.851", "Si -0.033 0.517 -0.498", "O 1.571 0.444 -0.593", "O -0.710 -0.649 -1.382", "N 0.276 -1.543 1.563", "O -0.264 2.037 -1.370", "H -0.695 0.268 1.512", "H 2.038 -0.401 -0.505", "H -1.653 -0.859 -1.294", "H -0.383 -1.913 2.254", "H 0.394 -2.283 0.867", "H 1.174 -1.452 2.045", "H -1.010 2.642 -1.179", "H 0.074 2.204 -2.272"], "the products' complex": ["O -1.064 0.021 2.570", "Si -0.086 0.462 1.341", "O 0.399 -0.800 0.408", "O 1.141 1.186 2.134", "N 0.154 -0.822 -2.390", "O -0.805 1.399 0.214", "H -1.908 -0.410 2.370", "H 0.878 -1.545 0.804", "H 1.880 1.553 1.625", "H -0.808 -0.565 -2.644", "H 0.802 -0.129 -2.783", "H -1.204 2.241 0.482", "H 0.370 -1.747 -2.783", "H 0.251 -0.845 -1.349"]}, "run_times": ["search by a learned potential (OrbMol-v2) plus a model of solvation (14 atoms): 767 s on 16 vCPUs (Intel Xeon).", "convergence of saddles, with the descents to their ends, by B3LYP-D4 in C-PCM water, in PySCF, 2 runs (14 atoms): 210 to 341 s each on 4 vCPUs (AMD EPYC).", "relaxation of the lowest candidates by B3LYP-D4 in C-PCM water, in PySCF, 8 runs (3 to 14 atoms): 15 to 193 s each on 4 vCPUs (AMD EPYC, Intel Xeon).", "vibrations by B3LYP-D4 in C-PCM water, in PySCF, 10 runs (3 to 14 atoms): 7 to 387 s each on 4 vCPUs (AMD EPYC, Intel Xeon).", "search by a learned potential (OrbMol-v2) plus a model of solvation, 5 runs (3 to 10 atoms): 10 to 237 s each on 4 vCPUs (AMD EPYC).", "def2-TZVPD single points in PySCF, in four functionals in SMD water, and in ωB97M-V also in C-PCM and a vacuum, 10 runs (3 to 14 atoms): 14 to 216 s each on 4 vCPUs (AMD EPYC, Intel Xeon)."]}